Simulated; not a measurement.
{"formula": "Ba2InF8", "space_group": "P-1", "property": "effective masses", "method": {"name": "r²SCAN without spin–orbit coupling or phonons, as the bare bands' conductivity masses, averaged over each edge's carriers at 300 K", "program": "The DFT code and BoltzTraP2 26.3.1"}, "notes": ["A carrier's mass is the harmonic mean over directions.", "The distance to the next band is the least at one k-point, among the states within 0.1 eV of the edge.", "A density-of-states mass is that of one band with both spins which would hold as many carriers.", "Spin–orbit coupling on its heavy atoms can change the masses markedly.", "The moments are held in their order, which a real crystal may have lost at 300 K. Another order, even of nearly the same energy, can halve or double a heavy mass.", "Values are capped at 50 mₑ. A heavier mass is only rough, and the interpolation's noise can make it far too light.", "Coordinates of k are in the reciprocal axes of the conventional cell.", "The remaining notes are on the crystal's structure and ground state.", "Where the moments lie on non-metals, the gap in r²SCAN can be far narrower than a hybrid functional's.", "r²SCAN can choose the wrong magnetic order, or give one to a crystal that really has none."], "caution": "Some of these results are doubtful; see the notes after them.", "structure": {"cell": {"a": 4.763, "b": 5.683, "c": 7.408, "alpha": 113.99, "beta": 106, "gamma": 89.5}, "sites": [["Ba", "2i", 0.2358, 0.3428, 0.7204], ["In", "1a", 0, 0, 0], ["F", "2i", -0.0079, 0.2271, 0.3061], ["F", "2i", 0.1988, 0.727, 0.0965], ["F", "2i", 0.3834, 0.8698, 0.5161], ["F", "2i", 0.3711, 0.241, 0.0633]], "relaxed_in": "r²SCAN", "starting_structure": "a calculated one from the Alexandria database"}, "values": {"electron_mass_mₑ": 47, "electron_masses_by_direction_mₑ": {"at 11° from [110]": 19, "at 21° from [1−10]": "over 50", "at 3° from the normal to the ab plane": "over 50"}, "electron_density_of_states_mass_mₑ": 15, "effective_density_of_conduction_states_at_300_K_per_cm3": 1.4e+21, "conduction_bottom_at": "zone-boundary point k = (0, 0.5, 0)", "distance_to_the_next_conduction_band_of_its_spin_eV": 4.59, "distance_to_the_conduction_bottom_of_the_other_spin_eV": 4.64, "hole_mass_mₑ": 6.8, "hole_masses_by_direction_mₑ": {"at 18° from [1−10]": 3.5, "at 8° from [110]": 7.5, "at 2° from the normal to the ab plane": 49}, "hole_density_of_states_mass_mₑ": 9.6, "effective_density_of_valence_states_at_300_K_per_cm3": 7.5e+20, "valence_top_at": "near k = (0.13, 0.29, −0.47)", "distance_to_the_next_valence_band_of_its_spin_eV": 0.03, "distance_to_the_valence_top_of_the_other_spin_eV": 0.01}, "ground_state": {"method": "r²SCAN", "program": "dft", "energy_above_hull_meV_per_atom": 70, "magnetic_order": "ferromagnetic", "kind_of_order_is_decided_in_this_method": false}, "notes_on_the_results": {"notes": ["Electrons, whose edge lies at the zone-boundary point k = (0, 0.5, 0): 19.1 mₑ at 11° from [110], 110 at 21° from [1−10] and 450 at 3° from the normal to the ab plane, with a harmonic mean of 47.1. Their density-of-states mass, that of one band with both spins which would hold as many carriers as all their valleys do, is 14.7 mₑ. At the edge's own wavevector, the next band of its spin lies 5.53 eV higher. Among the states within 0.1 eV of the edge, that vertical distance falls to about 4.59 eV. The other spin's edge lies about 4.64 eV higher.", "The gap of these bands, 1.82 eV, is well under HSE06's, 3.62, so their edges may be other states than the real ones, or have other shapes.", "The remaining notes are on the crystal's structure and ground state.", "The crystal's relaxation moved far from the starting structure.", "The magnetic order is undecided, since the lowest states are too close to rank with confidence."], "on_the_method": {"known_error": "We have no test on magnets or on bands as narrow as its electrons' and holes', whose masses depend strongly on the functional, and whose real carriers often hop as small polarons."}}, "run_times": {"this_property": ["r²SCAN single point with band energies, 6 runs (11 atoms, 240 k-points, spin-polarised): from 15 s (bands at 1 k-point) to 29 s (bands at 320 k-points) on 16 vCPUs (AMD EPYC), summing to 2.1 min.", "BoltzTraP2, band interpolation and Boltzmann transport (11 atoms, 12 bands, 596 irreducible k-points): 17 s on 4 vCPUs (AMD EPYC).", "Together these used 35 vCPU-minutes."]}}